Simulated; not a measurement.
{"material": "amorphous ZrO₂", "defect": "Ce in place of Zr", "method": "These results are calculated by density functional theory, in the hybrid HSE06 unless a key names another functional. The film is modelled by 6 periodic cells, with no surface, which were chosen from 12 for a low energy and a wide gap. First the learned potential PET-MAD-S 1.6 quenched them from the melt at about 70 K/ps, with springs to keep hot anions from pairing. r²SCAN then aged each by keeping whichever of over 100 local disturbances lowered it, and r²SCAN+rVV10 relaxed it to zero stress. Plain r²SCAN then relaxed its atoms once more. Each site is a random Zr atom of a cell. The film only relaxes about the defect, and isn't melted or annealed with it, so an impurity that was there during growth may be bonded otherwise. Our plane-wave PAW DFT code relaxed each charge at fixed volume and spin, first in r²SCAN (500 eV) from distorted starts and from the neighbouring charges' structures, and then in HSE06 (450 eV) from the best of those, at Γ. Spin–orbit coupling and zero-point motion are left out. Charged cells have Kumagai and Oba's correction, and vertical levels that of Gake et al., both in our own code, with the film's dielectric constants from perturbation theory in r²SCAN, at Γ in one to three of its cells.", "known_error": "In our tests, mostly on vacancies, H and main-group guests in oxides and nitrides, a site's thermodynamic level in HSE06 moved by 0.05 eV in VASP at the same structures (root mean square), by 0.2 in a cell four times as large, and by 0.2 with 60% more starts, which moved a mean of six sites by 0.1. Most hardly moved, and a few by 1 eV or more. Those starts moved HSE06's vertical levels by 0.4 eV, and formation energies in both HSE06 and r²SCAN by 0.2, apart from two sites in Si₃N₄. Where we compared them, HSE06's gaps of such cells lay from about 1.5 eV under measured ones (SiO₂ and AlN) to about 1 over (Nb₂O₅), so whether a level near an edge is in a real film's gap isn't settled.", "check_against_measurements": "In HSE06, eleven vertical levels in amorphous oxides were 0.9 eV from measured absorption, photoemission and detrapping energies (root mean square), which misses our bar of 0.6, though an absorption also has the attraction that these leave out. The error in a change was 1.2 eV, against 2.1 for predicting none. HSE06's thermodynamic levels in two silicate glasses failed against redox potentials in melts: under 80% of pairs were in order, and changes were worse than predicting none. A melt compensates each charge and these cells don't, and the errors follow the defect's charge, by about 1 eV for each unit.", "definitions": "A level is the Fermi level at which two relaxed charges are equal in energy, whatever barrier lies between them. A vertical level keeps the atoms of its first charge, and has no attraction between electron and hole. Each method's edges are its own highest filled and lowest empty levels of the same cell with nothing added. They can be tail states, and they and the film's own traps can lie on the miscoordinated atoms that a fast quench leaves. U is the level at which a charge gains an electron less that at which it loses one. It is given only at sites where every carrier is on or beside the defect, and the spin on the Ce changes in both steps with no bond between anions made or broken, so its mean needn't be the difference of the mean levels. A carrier counts as spread if under about half of it lies in a sphere of 15 atoms' volume. So small a cell can't hold a shallow, hydrogen-like state. A state with no unpaired electron is spin-restricted. Each method has its own state of each charge, which is the lowest that it found, except that one with a spread carrier has to be 0.7 eV lower to count, and one with a carrier trapped elsewhere 0.5 eV. Charges that weren't tried can be lower, as the film itself can trap further carriers. A bond is any contact within 0.45 Å of the covalent radii's sum that no third atom bridges at over 80°. Formation energies have the Fermi level at the method's own valence edge, and exchange atoms with fcc Ce and ω-Zr. They leave out what the glass itself gained, where undoing the defect shows a gain. If the Ce held all the change, its formal valence would be the charge plus 4. An atom's spin or share is that in its Voronoi cell.", "charges_tried": ["+1", "0", "−1"], "site": "5 of 6", "place_angstrom": [7.34, 8.83, 2.36], "bonds_of_the_Zr_that_was_there_in_r2scan": "O at 2.06, O at 2.08, O at 2.09, O at 2.10, O at 2.18, O at 2.26 Å", "the_host_cells_atoms_by_number_of_bonds_in_r2scan": {"O": {"2": 2, "3": 42, "4": 27, "5": 1}, "Zr": {"5": 1, "6": 13, "7": 16, "8": 6}}, "structure_before_relaxing_made_from_the_r2scan_host": {"lattice_angstrom": [[11.204, 0.225, 0.148], [0.222, 10.818, -0.21], [0.147, -0.21, 11.094]], "positions_angstrom": {"O1": [10.89, 10.2, 6.5], "O2": [0.36, 4.47, 8.98], "O3": [2.7, 1.7, 4.26], "O4": [1.97, 10.28, 7.81], "O5": [10.08, 2.82, 10.54], "O6": [5.48, 2.83, 4.78], "O7": [5.04, 0.45, 3.21], "O8": [6.17, 8.89, 4.09], "O9": [1.92, 9.09, 10.5], "O10": [4.14, 3.15, 9.76], "O11": [0.84, 1.11, 2.37], "O12": [7.77, 1.85, 2.73], "O13": [2.63, 1.55, 0.39], "O14": [1.19, 3.8, 0.32], "O15": [4.67, 7.08, 9.78], "O16": [3.24, 2.9, 6.46], "O17": [1.28, 7.68, 4.29], "O18": [2.52, 5.21, 7.84], "O19": [7.47, 0.06, 6.06], "O20": [2.7, 5.44, 1.47], "O21": [10.28, 1.81, 4.56], "O22": [6.87, 7.38, 0.7], "O23": [0.3, 4.13, 6.04], "O24": [10.19, 2.56, 7.76], "O25": [10.8, 9.93, 1.43], "O26": [4.38, 7.54, 1.71], "O27": [7.12, 6.85, 3.22], "O28": [11.03, 7.25, 10.78], "O29": [4.79, 0.23, 5.97], "O30": [9.69, 4.94, 4.52], "O31": [9.7, 10.87, 9.05], "O32": [9.7, 5.46, 0.85], "O33": [10.07, 2.91, 2.05], "O34": [9.14, 7.84, 1.9], "O35": [2.51, 10.11, 5.38], "O36": [2.15, 5.13, 4.26], "O37": [9.0, 8.88, 10.55], "O38": [9.23, 0.97, 0.76], "O39": [6.36, 2.26, 7.9], "O40": [8.51, 8.19, 6.68], "O41": [6.8, 10.05, 9.03], "O42": [8.43, 10.26, 3.4], "O43": [9.81, 7.74, 4.38], "O44": [4.18, 0.34, 8.48], "O45": [7.2, 5.64, 5.64], "O46": [0.42, 6.78, 6.59], "O47": [3.89, 7.79, 4.62], "O48": [4.35, 9.53, 10.66], "O49": [1.83, 1.82, 8.64], "O50": [10.95, 10.18, 3.94], "O51": [1.6, 7.66, 1.62], "O52": [2.91, 10.03, 2.82], "O53": [8.48, 4.42, 7.31], "O54": [7.82, 2.66, 5.45], "O55": [4.72, 5.53, 3.45], "O56": [4.66, 5.13, 5.95], "O57": [5.74, 7.42, 6.9], "O58": [7.32, 7.23, 9.29], "O59": [0.99, 1.46, 6.32], "O60": [2.79, 7.69, 7.61], "O61": [0.53, 0.34, 10.2], "O62": [7.14, 1.96, 10.75], "O63": [0.31, 8.46, 8.47], "O64": [6.81, 9.99, 0.74], "O65": [9.6, 6.25, 8.82], "O66": [7.54, 4.67, 2.09], "O67": [2.15, 6.25, 10.26], "O68": [5.98, 4.94, 8.21], "O69": [3.77, 3.03, 2.38], "O70": [11.19, 6.23, 2.79], "O71": [7.97, 4.44, 10.28], "O72": [5.27, 4.54, 0.44], "Zr73": [6.42, 3.89, 6.37], "Zr74": [3.07, 7.94, 0.08], "Zr75": [6.74, 1.24, 4.27], "Zr76": [5.82, 5.89, 1.76], "Zr77": [6.13, 8.51, 10.31], "Zr78": [9.62, 4.12, 9.04], "Zr79": [8.42, 3.24, 0.89], "Zr80": [3.2, 1.03, 2.34], "Zr81": [0.26, 2.06, 0.53], "Zr82": [7.96, 0.06, 10.62], "Zr83": [11.11, 0.8, 8.26], "Zr84": [11.08, 8.49, 2.81], "Zr85": [0.84, 6.49, 8.65], "Zr86": [8.92, 6.85, 10.73], "Zr87": [10.99, 9.47, 10.43], "Zr88": [6.07, 3.49, 9.68], "Zr89": [9.68, 0.8, 2.75], "Zr90": [4.27, 6.28, 7.85], "Zr91": [3.67, 3.69, 4.51], "Zr92": [6.09, 0.3, 7.6], "Zr93": [0.67, 5.75, 0.69], "Zr94": [0.93, 0.61, 4.47], "Zr95": [1.55, 3.49, 7.53], "Zr96": [9.26, 9.5, 5.44], "Zr97": [7.84, 6.55, 7.5], "Zr98": [3.29, 3.73, 0.51], "Zr99": [2.96, 0.88, 6.88], "Zr100": [2.69, -0.08, 9.9], "Zr101": [9.7, 3.31, 5.79], "Zr102": [1.42, 8.63, 6.53], "Zr103": [9.01, 5.92, 2.86], "Zr104": [5.75, 6.85, 4.9], "Zr105": [2.85, 6.77, 3.14], "Zr106": [4.32, 9.78, 4.24], "Zr107": [0.25, 5.83, 4.84], "Ce108": [7.34, 8.83, 2.36]}}, "gap_in_hse06_ev": 5.26, "gap_in_r2scan_ev": 4.09, "levels": [{"charges": "+1/0", "above_valence_edge_in_hse06_ev": 0.93, "below_conduction_edge_in_hse06_ev": 4.33, "above_valence_edge_in_r2scan_ev": 0.26, "notes_on_hse06": ["Here a carrier lies mainly on the film's atoms beyond the defect's first neighbours at charge +1, in a trap that the film has anyway or that the defect made."]}, {"charges": "0/−1", "above_valence_edge_in_hse06_ev": 2.62, "below_conduction_edge_in_hse06_ev": 2.64, "above_valence_edge_in_r2scan_ev": 2.32}], "vertical_levels": [{"from_charge": "0", "to_charge": "−1", "above_valence_edge_in_hse06_ev": 3.75, "below_conduction_edge_in_hse06_ev": 1.51}, {"from_charge": "−1", "to_charge": "0", "above_valence_edge_in_hse06_ev": 1.54, "below_conduction_edge_in_hse06_ev": 3.72}], "states_in_hse06": [{"charge": "+1", "unpaired_electrons": 1, "carriers": "some trapped elsewhere in the film", "lowest_of_the_charges_tried_at_fermi_levels": "below 0.93 eV", "formation_energy_in_r2scan_ev": 0.01, "correction_included_in_hse06_ev": 0.16, "bonds_of_the_added_Ce": "O at 2.18, O at 2.21, O at 2.22, O at 2.24, O at 2.31, O at 2.35, O at 3.06 Å", "atoms_with_most_spin": [{"atom": "O63", "spin": 0.73, "from_the_added_atom_angstrom": 6.3, "bonds": "Zr at 2.17, Zr at 2.19, Zr at 2.33 Å"}, {"atom": "O9", "spin": 0.22, "from_the_added_atom_angstrom": 6.4, "bonds": "Zr at 2.07, Zr at 2.15, Zr at 2.15 Å"}], "other_minima": [{"uncorrected_energy_over_this_in_hse06_ev": 0.4, "unpaired_electrons": 1}, {"uncorrected_energy_over_this_in_hse06_ev": 0.65, "unpaired_electrons": 1, "carriers": "on or beside the defect"}], "unpaired_electrons_tried_in_either_method": [1], "starts": {"HSE06": 4, "r²SCAN": 13}, "largest_force_ev_per_angstrom": 0.058, "relaxed_positions_of_atoms_that_moved_over_0.15_angstrom": {"O9": [1.83, 8.95, 10.27], "O38": [9.15, 0.84, 0.78], "O42": [8.47, 10.38, 3.51], "O60": [2.92, 7.74, 7.45], "O64": [6.67, 10.04, 0.54], "Zr85": [0.73, 6.36, 8.66], "Zr87": [10.91, 9.54, 10.59]}}, {"charge": "0", "unpaired_electrons": 0, "lowest_of_the_charges_tried_at_fermi_levels": "above 0.93 eV and below 2.62 eV", "formation_energy_in_r2scan_ev": 0.27, "bonds_of_the_added_Ce": "O at 2.16, O at 2.21, O at 2.22, O at 2.25, O at 2.31, O at 2.35, O at 3.06 Å", "unpaired_electrons_tried_in_either_method": [0], "starts": {"HSE06": 1, "r²SCAN": 8}, "largest_force_ev_per_angstrom": 0.022, "relaxed_positions_of_atoms_that_moved_over_0.15_angstrom": {"O38": [9.09, 0.93, 0.8], "O42": [8.46, 10.38, 3.51], "O60": [2.95, 7.77, 7.44], "O64": [6.7, 10.03, 0.55]}}, {"charge": "−1", "unpaired_electrons": 1, "carriers": "on or beside the defect", "lowest_of_the_charges_tried_at_fermi_levels": "above 2.62 eV", "formation_energy_in_r2scan_ev": 2.59, "correction_included_in_hse06_ev": 0.0, "bonds_of_the_added_Ce": "O at 2.28, O at 2.33, O at 2.35, O at 2.39, O at 2.42, O at 2.44, O at 2.97 Å", "atoms_with_most_spin": [{"atom": "Ce108", "spin": 0.99}], "unpaired_electrons_tried_in_either_method": [1], "starts": {"HSE06": 1, "r²SCAN": 8}, "largest_force_ev_per_angstrom": 0.041, "relaxed_positions_of_atoms_that_moved_over_0.15_angstrom": {"O8": [6.14, 8.85, 4.37], "O38": [9.05, 0.92, 0.81], "O41": [6.84, 9.99, 8.86], "O42": [8.51, 10.49, 3.59], "O48": [4.31, 9.43, 10.52], "O60": [2.95, 7.77, 7.43], "O64": [6.63, 10.1, 0.39], "Zr77": [6.12, 8.47, 10.15], "Zr85": [0.7, 6.43, 8.65], "Ce108": [7.25, 9.01, 2.3]}}]}